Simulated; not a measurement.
{"formula": "Ca2CoPoO6", "space_group": "P2_1/c", "property": "magnetic ground state among collinear orders", "method": {"name": "r²SCAN+U (U = 2.3 eV on Co)", "program": "dft", "known_error": "On oxides and halides with a U in our tests, it told rightly whether a magnet has a net moment or is an antiferromagnet in 158 of 184, missed measured ordered moments by 0.3 μB on average, and gave an order to 10 of 11 that really have none."}, "notes": ["The moments are spins alone, and a site's is that within a sphere whose radius is about 0.4 of its atom's shortest bond.", "The values with spin–orbit coupling rest on a further run, with no atom moved and the spins started along c. All the others leave it out.", "Nearly all the compounds of Po from which the hull is built are copies of like elements' compounds, so a missing competing phase is likelier than usual.", "In our tests on oxides, the gap in r²SCAN with a U missed measured ones by 0.5 eV on average, and was about as often too wide as too narrow."], "caution": "Some of these results are doubtful; see the notes after them.", "values": {"magnetic_order": "antiferromagnetic", "kind_of_order_is_decided_in_this_method": true, "net_moment_μB_per_formula_unit": 0.0, "site_moments_μB": {"Co": [2.59, -2.59]}, "with_spin_orbit": {"sizes_of_spin_moments_μB": {"Co": 2.58}}, "without_it_on_the_same_k_points": {"sizes_of_spin_moments_μB": {"Co": 2.59}}, "list_of_orders": [{"order": "the ground state's order (spins opposed in all of the Co–Co pairs at 5.52 Å, half at 5.58 Å and all at 5.73 Å)", "energy_meV_per_magnetic_atom": -9.0}, {"order": "spins opposed in none of the Co–Co pairs at 5.52 Å, all at 5.58 Å and none at 5.73 Å", "energy_meV_per_magnetic_atom": -5.1}, {"order": "spins opposed in none of the Co–Co pairs at 5.52 Å, half at 5.58 Å and all at 5.73 Å", "energy_meV_per_magnetic_atom": -4.7}, {"order": "spins opposed in all of the Co–Co pairs at 5.52 Å, none at 5.58 Å and none at 5.73 Å", "energy_meV_per_magnetic_atom": -2.8}, {"order": "parallel spins", "energy_meV_per_magnetic_atom": 0}]}, "structure": {"cell": {"a": 5.52, "b": 5.726, "c": 9.573, "beta": 124.44}, "sites": [["Ca", "4e", 0.231, 0.0574, 0.7482], ["Co", "2a", 0, 0, 0], ["Po", "2d", 0.5, 0, 0.5], ["O", "4e", 0.1457, 0.1966, 0.4472], ["O", "4e", 0.2475, 0.7045, 0.4415], ["O", "4e", 0.3591, 0.0415, 0.2514]], "relaxed_in": "r²SCAN+U (U = 2.3 eV on Co)", "starting_structure": "a guess, made by putting other elements into another crystal's structure, with its cell estimated from like compounds, by learned potentials and a fit to DFT's volumes"}, "ground_state": {"method": "r²SCAN+U", "program": "dft", "energy_above_hull_meV_per_atom": 54}, "notes_on_the_results": {"notes": ["By their coarse meshes of k-points, the list's energies can be several meV off.", "Spins are opposed in all of the Co–Co pairs at 5.52 Å and in half at 5.58 Å. The spins form alternating (1 1 −1) layers, 4.0 Å apart.", "This is the lowest state found from nine collinear starts. The list's distances and energies, per Co, are from rougher runs with fewer k-points, on the structure relaxed from parallel spins. With the full k-points, and relaxed only where that promised a gain, this state lies 9.0 meV per Co below parallel spins. Relaxing this order promised next to no gain, so its structure is the one to which the parallel start relaxed. The list leaves out further states, from −2.0 up.", "The electrons with a U may settle in several states, and this is the lowest that a search found in this cell.", "The ground state's band edges weren't searched for again with spin–orbit coupling, so its gap with that may be too wide."]}}